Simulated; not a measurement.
{"formula": "CoNiPd2", "space_group": "P-1", "property": "electric field gradients and quadrupole couplings", "method": {"name": "r²SCAN", "program": "our DFT code", "known_error": "In our tests on 74 crystals, none a known magnet or with a U, 83 quadrupole couplings lay typically 10% from the measured ones, but small ones can be far off, and in four salts with nearly degenerate d orbitals Fe's Mössbauer splittings were mostly 1.6 to 3 times too large."}, "notes": ["The gradients are for atoms at rest. Vzz is the tensor's principal value of largest size. A coupling is the size of eQVzz/h, for the isotope's tabulated quadrupole moment Q (Stone, IAEA, INDC(NDS)-0833, 2021). A site's number counts its element's sites in the structure's order.", "The gradient at Ni is less sure than the known error says. In our repeats of gradients over 0.3 × 10²¹ V/m² that passed our other checks, our DFT code's and VASP's sizes differed by over a quarter at 17 of 48 sites of Ni and 12 of 44 of Ir, against 4% of all others.", "The gradients are those of the magnetic state, whose order, uneven filling of the orbitals or slight distortion can give a site a gradient or an asymmetry that the structure's symmetry forbids. Where it makes a site's atoms differ, the largest is given. An NQR line leaves out the hyperfine field of that order, which would split it.", "The remaining notes are on the crystal's structure and ground state.", "r²SCAN puts the magnetic metals Cr, Fe and Co too low in energy beside many of their compounds, so one that has been made can seem unstable, most of all where that element is among its competing phases.", "r²SCAN can give a metal moments that are too large, or that the real one lacks, and can choose the wrong order."], "caution": "Some of these results are doubtful; see the notes after them.", "values": {"sites": {"Co": {"Vzz_1e21_V_per_m2": 2.42, "asymmetry": 0.42, "Vzz_axis": "at 33° to its shortest bond (to Ni)", "isotope": "59Co", "quadrupole_coupling_size_MHz": 24.6, "highest_NQR_line_MHz": 5.17}, "Ni": {"Vzz_1e21_V_per_m2": 1.48, "asymmetry": 0.17, "isotope": "61Ni", "quadrupole_coupling_size_MHz": 5.8, "highest_NQR_line_MHz": 2.92}, "Pd1": {"Vzz_1e21_V_per_m2": -1.46, "asymmetry": 0.38, "isotope": "105Pd", "quadrupole_coupling_size_MHz": 23.3, "highest_NQR_line_MHz": 6.8}, "Pd2": {"Vzz_1e21_V_per_m2": -1.38, "asymmetry": 0.69, "isotope": "105Pd", "quadrupole_coupling_size_MHz": 22.0, "highest_NQR_line_MHz": 6.11}}}, "structure": {"cell": {"a": 4.737, "b": 5.207, "c": 5.206, "alpha": 63.26, "beta": 84.92, "gamma": 66.66}, "sites": [["Co", "2i", 0.2195, 0.0024, 0.3602], ["Ni", "2i", 0.2211, 0.5037, 0.8605], ["Pd", "2i", 0.2715, 0.9796, 0.8642], ["Pd", "2i", 0.2718, 0.4779, 0.3628]], "relaxed_in": "r²SCAN", "starting_structure": "a calculated one from the Alexandria database"}, "ground_state": {"method": "r²SCAN", "program": "our DFT code", "energy_above_hull_meV_per_atom": 49, "magnetic_order": "ferromagnetic"}, "notes_on_the_results": {"notes": ["By Löwdin's projections, Co's d orbitals hold 7.58 electrons, and dxy + dx²−y² − (dxz + dyz)/2 − dz² is +0.09, with z along the axis of Vzz. These counts move charge from anions to cations, so they compare only between sites with like neighbours, and to about 0.03 electron. A positive imbalance makes Vzz more positive, but uneven p orbitals, which aren't counted, often outweigh it.", "The gradient at Pd1 and Pd2 is what is left of large parts that cancel. In our repeats of gradients over 0.3 × 10²¹ V/m² that passed our other checks, our DFT code's and VASP's sizes differed by over a quarter at 3 of 36 sites of Pd and 12 of 55 of Pt.", "At Ni, Pd1 and Pd2, a coarser mesh of k-points may change the gradient by up to a quarter, or by 0.04 × 10²¹ V/m² where it is small."]}, "run_times": {"this_property": ["Our DFT code, r²SCAN single point with electric field gradients, 2 runs (8 atoms, spin-polarised): 3.2 min (1,848 k-points) and 7.6 min (3,808 k-points) on 16 vCPUs (AMD EPYC).", "Our DFT code, r²SCAN single point (8 atoms, 880 k-points, spin-polarised): 2.2 min on 16 vCPUs (AMD EPYC).", "Together these used 3.5 vCPU-hours."]}}